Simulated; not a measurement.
{"formula": "CdS", "space_group": "P6_3mc", "property": "point defect", "of": {"defect": "interstitial S"}, "method": {"name": "HSE06 supercell at one k-point, with the atoms held where r²SCAN+rVV10 left them after a search in PBEsol, and corrected for its size", "program": "VASP 6.6.1, with our DFT code for the band gap and the permittivities, and pydefect 0.10.1 for the correction"}, "notes": ["Charges from +2 to −2 were calculated, in a supercell of 84 atoms whose images lie 11.0 Å apart. There, at one mean-value k-point, away from Γ, VASP relaxed 19 defect structures with PBEsol, and then, with r²SCAN+rVV10, the best at each charge that the defect held. A relaxation stops, often at its first step in the second functional, once it is predicted to gain under 4 meV more in the first or 8 meV in the second, and that gain is counted. One that runs out of steps may have up to 50 meV left. The size correction (after Kumagai and Oba) uses a static permittivity of 8.8 to 8.9 by axis.", "Each charge's spin was chosen at a k-point that splits degenerate levels, and in PBEsol unless another came close there, so a higher one may be the true one. Only its likeliest places were calculated, so a lower one may have been missed. Only the nearest neighbours are listed, so longer bonds may be left out.", "The remaining notes are on the crystal's structure and ground state.", "A crystal with this formula and space group has been made, but this one began from another, predicted structure, and needn't have the same arrangement of atoms.", "The gap in r²SCAN+rVV10 is typically 20 to 30% too narrow, by our tests."], "caution": "Some of these results are doubtful; see the notes after them.", "structure": {"cell": {"a": 4.139, "c": 20.245}, "sites": [["Cd", "2a", 0, 0, 0], ["Cd", "2b", "1/3", "2/3", 0.1665], ["Cd", "2b", "1/3", "2/3", 0.8332], ["S", "2a", 0, 0, 0.1252], ["S", "2b", "1/3", "2/3", 0.2917], ["S", "2b", "1/3", "2/3", 0.9584]], "relaxed_in": "r²SCAN+rVV10", "starting_structure": "a calculated one from the Alexandria database"}, "values": {"host_band_gap_eV": 2.17, "stable_charges": [2, 1, 0], "transition_levels": [{"charges": "+2/+1", "above_valence_band_eV": 0.45, "below_conduction_band_eV": 1.71}, {"charges": "+1/0", "above_valence_band_eV": 0.57, "below_conduction_band_eV": 1.6}]}, "ground_state": {"method": "r²SCAN+rVV10", "program": "our DFT code", "energy_above_hull_meV_per_atom": 0, "magnetic_order": "none"}, "notes_on_the_results": {"notes": ["VASP then ran HSE06 on five of the defect's structures and on the perfect cell, with the atoms held. Those are the states that were stable in r²SCAN or might become so, and the hybrid hasn't tested any other charge. The valence-band top is the perfect cell's highest level, moved by r²SCAN's step from its k-point to the true top, and the gap of 2.2 eV is HSE06's by our DFT code.", "As the Fermi level rises through the gap, the defect's charge goes from +2 to +1, then 0. (+2/+1) lies 0.45 eV above the valence-band top and 1.71 eV below the conduction-band bottom. (+1/0) lies 0.57 eV above the valence-band top and 1.60 eV below the conduction-band bottom. No negative state was found to be stable in the gap (though the crossing (0/−2) lies only 0.32 eV inside the conduction band).", "Counting from the valence-band top, the study from r²SCAN+rVV10's energies, in the same gap, has (+2/+1) at 0.27 eV; (+1/0) at 0.60 eV.", "At a charge of 0, it has 1 S at 2.07 Å and 1 Cd at 2.50 Å, and one S atom has moved 1.1 Å away from it. At a charge of +1, with one unpaired electron and 74% of the atoms' spin on two S, it has 1 S at 2.00 Å, and one S atom has moved 0.9 Å away from it. At a charge of +2, it has 2 S at 2.10 Å, and one Cd atom has moved 1.5 Å away from it.", "The charge +1 is stable by only 0.06 eV, which is within this method's error, so it may not be stable at all."], "on_the_method": {"known_error": "This sort of defect wasn't checked systematically, but donors' levels deeper than 0.1 eV were 0.3 eV from measured ones on average, and anion vacancies' 0.5 eV."}}, "run_times": {"this_property": ["Our DFT code, r²SCAN single point, 2 runs (12 atoms): 14 s (72 k-points) and 17 s (162 k-points) on 4 vCPUs (Intel Xeon).", "Our DFT code, r²SCAN single point with band energies, 2 runs (12 atoms, 72 k-points): 14 s (bands at 3 k-points) and 25 s (bands at 32 k-points) on 4 vCPUs (Intel Xeon).", "Our DFT code, HSE06 single point (12 atoms, 72 k-points): 48 s on 16 vCPUs (AMD EPYC).", "Our DFT code, r²SCAN single point with band energies (12 atoms, 98 k-points, bands at 4 k-points): 17 s on 4 vCPUs (AMD EPYC).", "Our DFT code, r²SCAN DFPT Γ-point phonons, permittivity and Born charges with their ground state (12 atoms, 98 k-points, 200-point k-mesh for the density and further k-points of its own for the field's response): 59 s on 16 vCPUs (AMD EPYC).", "pydefect, finite-size charge corrections, 30 runs: 2 to 4 s each on 4 vCPUs, summing to 83 s.", "Its runs, timed or not, include those on the perfect crystal, and the semilocal search for the defect's structures."]}}